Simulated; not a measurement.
{"formula": "SrY2O4", "space_group": "Fd-3m", "property": "point defect", "of": {"defect": "Y vacancy"}, "method": {"name": "HSE06 supercell at one k-point, with the atoms held where r²SCAN left them after a search in PBEsol, and corrected for its size", "program": "VASP 6.6.1, with our DFT code for the band gap and the permittivities, and pydefect 0.10.1 for the correction", "known_error": "This sort of defect wasn't checked systematically, but donors' levels deeper than 0.1 eV were 0.3 eV from measured ones on average, and anion vacancies' 0.5 eV; it binds localised holes less deeply than our study in r²SCAN, by up to 2 eV in the widest gaps."}, "notes": ["At a charge of −1 or above, the vacancy's holes can bond the anions around it in many ways. So further starting structures brought those anions together, or moved one towards the empty site. The most promising new structures, if any, were also relaxed in r²SCAN, and count where it finds them clearly lower. A still lower one isn't ruled out.", "Only the nearest neighbours are listed, so longer bonds may be left out.", "The remaining notes are on the crystal's structure and ground state.", "The gap in r²SCAN is typically 20 to 30% too narrow, by our tests."], "caution": "Some of these results are doubtful; see the notes after them.", "values": {"host_band_gap_eV": 5.28, "stable_charges": null, "transition_levels": [{"charges": "+1/0", "above_valence_band_eV": 1.02, "below_conduction_band_eV": 4.26}, {"charges": "0/-2", "above_valence_band_eV": null, "below_conduction_band_eV": null}, {"charges": "-2/-3", "above_valence_band_eV": 1.45, "below_conduction_band_eV": 3.83}]}, "structure": {"origin_choice": 2, "cell": {"a": 9.78}, "sites": [["Sr", "8a", 0.125, 0.125, 0.125], ["Y", "16d", 0.5, 0.5, 0.5], ["O", "32e", 0.2669, 0.2669, 0.2669]], "relaxed_in": "r²SCAN", "starting_structure": "a calculated one from the Open Quantum Materials Database"}, "ground_state": {"method": "r²SCAN", "program": "our DFT code", "energy_above_hull_meV_per_atom": 26, "magnetic_order": "none"}, "notes_on_the_results": {"notes": ["Charges from +3 to −3 were calculated, in a supercell of 56 atoms whose images lie 9.8 Å apart. There, at one mean-value k-point, away from Γ, VASP relaxed 48 defect structures with PBEsol, and then, with r²SCAN, the best at each charge that the defect held. A relaxation stops, often at its first step in the second functional, once it is predicted to gain under 4 meV more in the first or 8 meV in the second, and that gain is counted. One that runs out of steps may have up to 50 meV left. The size correction (after Kumagai and Oba) uses a static permittivity of 13.0.", "VASP then ran HSE06 on five of the defect's structures and on the perfect cell, with the atoms held. Those are the states that were stable in r²SCAN or might become so, and the hybrid hasn't tested any other charge. The valence-band top is the perfect cell's highest level, moved by r²SCAN's step from its k-point to the true top, and the gap of 5.3 eV is HSE06's by our DFT code.", "The study in r²SCAN has these doubts. The closed shell at a charge of −1 came out unstable beside a stable open one, from whose structure it wasn't started. So a lower form or spin of it may have been missed, and its energy and levels aren't settled. With the Fermi level at the valence-band top, Sr on Y's site and a distant vacancy of Sr together cost 1.0 eV less, so there this vacancy may turn into such a pair. By this method a hole also traps itself in the perfect crystal, by 0.41 eV, so no more than the rest of its depth binds it to the defect. The hybrid ran only on its structures, so a level beside a charge of −1 isn't settled here either.", "As the Fermi level rises through the gap, the defect's charge seems to go from +1 to 0, then −2, then −3. (+1/0) lies 1.02 eV above the valence-band top and 4.26 eV below the conduction-band bottom. (0/−2) isn't settled, and came out 1.39 eV above the valence-band top and 3.89 eV below the conduction-band bottom. It takes more than one electron at once (negative U), and there the charge −1 lies 0.17 eV higher. (−2/−3) lies 1.45 eV above the valence-band top and 3.83 eV below the conduction-band bottom.", "Counting from the valence-band top, the study from r²SCAN's energies, in the same gap, has (+1/0) at 0.95 eV; (0/−2) unsettled at 1.06 eV; (−2/−3) at 1.88 eV. That study's energy at a charge of −2 isn't plain r²SCAN's, whose self-interaction tends to spread a carrier. The trapped hole's energy is taken from its orbital, as calculated in the same structure without that carrier. Not all of that study's levels are settled.", "At a charge of −3, its 6 nearest O (at first 2.29 Å away) move about 0.45 Å outwards. At a charge of −2, with one unpaired electron and 81% of the atoms' spin on one O, its 6 nearest O (at first 2.29 Å away) move about 0.4 Å outwards. At a charge of 0, with one unpaired electron and 93% of the atoms' spin on two O, one O atom nearby moves 1.1 Å, and then has 1 O at 1.37 Å, while one other O atom moves 1.1 Å. At a charge of +1, one O atom nearby moves 2.0 Å, into the empty site, and then has 2 O at 1.49 Å.", "At a charge of 0, HSE06 leaves a force of 2.1 eV/Å, net of any in the perfect cell, on an atom, so that state might gain up to some tenths of an eV by relaxing. With self-interaction taken out, the study in r²SCAN traps a hole 1.88 eV from the valence-band top, at a charge of −2. Methods can differ by half an eV or more on such a carrier, even on one structure.", "HSE06 often makes so wide a gap too narrow, by a few tenths of an eV or, in the widest, by over 2 eV, so levels may lie further from one edge or both than is given, and one just inside the true gap may be missed.", "The remaining notes are on the crystal's structure and ground state.", "The crystal lies 26 meV per atom above another structure of this formula, a measured one (COD 2002282) in space group Pnma."]}, "run_times": {"this_property": ["Our DFT code, r²SCAN single point (14 atoms, 4×4×4 k-mesh): 7 s on 4 vCPUs (AMD EPYC).", "Our DFT code, HSE06 single point with band energies (14 atoms, 3×3×3 k-mesh, bands at 1 k-point): 18 s on 16 vCPUs (AMD EPYC).", "Our DFT code, r²SCAN single point with band energies (14 atoms, 5×5×5 k-mesh, bands at 4 k-points): 9 s on 4 vCPUs (AMD EPYC).", "Our DFT code, r²SCAN DFPT Γ-point phonons, permittivity and Born charges with their ground state (14 atoms, 4×4×4 k-mesh, further k-points of its own for the field's response): 29 s on 16 vCPUs (AMD EPYC).", "pydefect, finite-size charge corrections, 60 runs: 2 to 4 s each on 4 vCPUs, summing to 2.2 min.", "Its runs, timed or not, include those on the perfect crystal, and the semilocal search for the defect's structures."]}}